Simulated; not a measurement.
{"series": "Ions by the loss of X from Cu(OH2)X, in the gas", "what_changes": "the ligand X", "about": "These values are gathered from the members' own records, and the series may have further members that aren't given here. A pair of members is compared in the methods that have both. The methods disagree on it if two put it in opposite orders, each by more than any stated margin, and it's otherwise too close to tell if one is within that margin. Signs are counted likewise. A percentage is null where the mean size is within the margin. Agreement between methods doesn't show that they're right.", "quantities": [{"quantity": "the threshold at 0 K of dissociative attachment, with the electron on what is lost, in eV"}, {"quantity": "the threshold at 0 K of dissociative ionisation, in eV", "methods_and_checks": ["A threshold is the least energy that an electron has to bring for the parts at rest, with no barrier or resonance calculated, and a negative one means that the step gives out energy. Single points in PySCF, in a triple-zeta basis with diffuse functions (quadruple zeta for CCSD(T)), on ωB97X-D3(BJ) structures, with a shared spin–orbit shift and, unless the value is vertical, zero-point energy. A member may never have been made. Each ion has the lowest form that any start reached. Other isomers weren't searched for, and may lie lower. The check that follows covers only the members that are marked as within it. On 16 measured thresholds of dissociative ionisation (of halomethanes, three hydrides and three carbonyls), ωB97M-V is off by a mean of 0.25 eV (2.1%), which passes the limit of 3% that was set beforehand, as do its trends."], "members": [{"member": "e⁻ + CuCp(OH2) → Cu(OH2)⁺ + Cp + 2 e⁻ (X = Cp)", "note": "ωB97M-V is 0.37 eV from CCSD(T) for this value, so the main value is unsure.", "ωB97M-V": 9.15, "PBE0-D3(BJ)": 9.18, "r²SCAN-D4": 9.51, "B2GP-PLYP-D3(BJ)": 9.28, "CCSD(T)": 9.52}, {"member": "e⁻ + CuCl(OH2) → Cu(OH2)⁺ + Cl + 2 e⁻ (X = Cl)", "ωB97M-V": 10.88, "PBE0-D3(BJ)": 10.96, "r²SCAN-D4": 11.36, "B2GP-PLYP-D3(BJ)": 10.92, "CCSD(T)": 10.96}, {"member": "e⁻ + Cu(acac)(OH2) → Cu(OH2)⁺ + acac + 2 e⁻ (X = acac, acetylacetonato)", "ωB97M-V": 10.03, "PBE0-D3(BJ)": 10.09, "r²SCAN-D4": 10.52, "B2GP-PLYP-D3(BJ)": 10.26}, {"member": "e⁻ + Cu(nacnac)(OH2) → Cu(OH2)⁺ + nacnac + 2 e⁻ (X = nacnac, N,N'-dimethyl-2,4-pentanediiminato)", "note": "In the reference determinant of B2GP-PLYP-D3(BJ), nacnac is a mixture of spins (⟨S²⟩ is 0.94, against 0.75 for a pure doublet), which makes B2GP-PLYP-D3(BJ) less sure.", "ωB97M-V": 9.78, "PBE0-D3(BJ)": 9.89, "r²SCAN-D4": 10.3, "B2GP-PLYP-D3(BJ)": 10.16}], "agreement": {"margin": 0.05, "all methods": {"on_each_member's_sign": {"agree": 4, "disagree": 0}, "on_each_pair's_order": {"agree": 6, "disagree": 0}}, "PBE0-D3(BJ) against ωB97M-V": {"on_each_member's_sign": {"agree": 4, "disagree": 0}, "on_each_pair's_order": {"agree": 6, "disagree": 0}, "mean_difference": 0.07, "mean_absolute_difference_as_percent_of_the_mean_size": 0.7, "mean_absolute_difference_in_changes_between_members_as_percent_of_their_mean_size": 4.8}, "r²SCAN-D4 against ωB97M-V": {"on_each_member's_sign": {"agree": 4, "disagree": 0}, "on_each_pair's_order": {"agree": 6, "disagree": 0}, "mean_difference": 0.462, "mean_absolute_difference_as_percent_of_the_mean_size": 4.6, "mean_absolute_difference_in_changes_between_members_as_percent_of_their_mean_size": 9.0}, "B2GP-PLYP-D3(BJ) against ωB97M-V": {"on_each_member's_sign": {"agree": 4, "disagree": 0}, "on_each_pair's_order": {"agree": 6, "disagree": 0}, "mean_difference": 0.195, "mean_absolute_difference_as_percent_of_the_mean_size": 2.0, "mean_absolute_difference_in_changes_between_members_as_percent_of_their_mean_size": 20.6}, "CCSD(T) against ωB97M-V": {"on_each_member's_sign": {"agree": 2, "disagree": 0}, "on_each_pair's_order": {"agree": 1, "disagree": 0}, "mean_difference": 0.225, "mean_absolute_difference_as_percent_of_the_mean_size": 2.2, "mean_absolute_difference_in_changes_between_members_as_percent_of_their_mean_size": 16.8}}}, {"quantity": "the threshold at 0 K of dissociative attachment, with the electron on what remains, in eV"}]}